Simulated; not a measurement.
{"subject": "A step of wet etching: the Zn–Se bond of Zn(OH)(H₂O)₂–SeH, attacked in water by H₃O⁺ (hydrolysis), with 3 further water molecules", "context": "The cluster is a free molecule that stands for one site of ZnSe, with no lattice to hold it. A metal starts with at most four neighbours here, fewer than it has in many solids, and so may react far more easily than its film. Its levels include its uptake of water, which is taken to be fast, so they aren't like for like with a nonmetal's. It can take up only the case's own few waters, which it shares with any second metal, so it may still have too few. The etchant is met in acid baths. Clusters and etchants are crossed systematically, so this needn't be a workable etch, and one step's rate isn't a film's etch rate.", "cluster_smiles": "[OH][Zn:1](<-[OH2])(<-[OH2])[SeH:2]", "etchant_smiles": "[OH3+:3]", "numbered_atoms": "1 is the centre, 2 leaves it, and 3 or an atom like it attacks. Protons on N, O, S and halogens are free to move, so the names are of the starting forms.", "total_charge": 1, "method": {"search": "A learned potential (OrbMol-v2), with a correction for the solvent that we fitted to DFT, searched at random for the complexes, intermediates and saddles, with protons passing directly or by way of the other molecules. It kept only paths on which the named etchant breaks the named bond, though a water may bind the centre too, and which leave the cluster's other bonds whole. So an attack by another of the molecules, on another bond or on a capping group may be faster. Most of that search ran on a quicker network that we taught to copy the potential, which then refined the lowest. A second search tried more of the waters on each metal, and other ways of sharing them and their protons, at the minima and saddles of the likelier paths, and a third did so again at those that then seemed to decide the barrier. DFT converged those that seemed clearly lower, and ωB97M-V chose among them. B3LYP-D4 binds each of a metal's ligands about 10 kJ/mol more weakly than ωB97M-V. That, and its liking for H₃O⁺, were then allowed for in choosing those forms, the paths and the side wells. All structures are closed shells, so no path by way of radicals, or of the solid's own electrons and holes, was searched.", "structures_and_vibrations": "B3LYP-D4 in PySCF, in a C-PCM continuum of water with SMD's radii (but at least 2 Å for metals), then converged the lowest candidates, followed each saddle downhill to both its ends by relaxations in short steps, and gave the vibrations, by differences of its forces. Its basis is def2-SVP on H to F, and def2-TZVP on heavier atoms without the main groups' f functions, with diffuse functions on N, chalcogens and halogens. Every structure, vibration and energy here is from DFT or beyond. ", "energies": "Final energies are single points by PySCF, in the def2-TZVPD basis with density fitting, in SMD's continuum of water at 25 °C, with SMD18's radii for Br and I and at least 2 Å for each metal. Elements past Kr have def2's scalar-relativistic core potentials, and there is no other relativity, no spin–orbit coupling and no counterpoise correction. The second continuum is C-PCM, with 1.2 times the van der Waals radii (1.32 Å for H, and at least 2.4 Å for metals) and no surface tensions. The values in a vacuum are on the same structures. There most ions with two or more negative charges don't bind their last electrons, which only the basis holds in. CCSD(T) is a composite estimate of its basis limit in a vacuum, with ωB97M-V's solvation energy added: Hartree–Fock in quadruple zeta, MP2's correlation extrapolated from triple and quadruple zeta (both by PySCF), and Psi4's DLPNO-CCSD(T) less its local MP2 in triple zeta, with its normal cut-offs, but for a tight one on pairs and looser ones on triples. The bases are jun-cc-pV(n+d)Z for H, B to F and Al to Cl, cc-pwCVnZ for the d block, and aug-cc-pwCVnZ less its highest diffuse shell for the heavier p block, with core potentials from Cu on. The d block's outer cores and the heavier p block's d shells are correlated, and other cores are frozen. On 14 small reactions of ours, the local approximation was 0.014 eV (0.6% of their mean size) from canonical CCSD(T) on average, and at most 0.04 eV (3%), and bound every complex a little too weakly.", "charges_and_bond_orders": "Charges, Wiberg's bond orders (both in intrinsic atomic orbitals) and frontier levels are ωB97M-V's in SMD. Atoms are numbered by their lines in that point's own structure, and angles are in degrees.", "free_energies": "A free energy adds to each method's energy the zero-point and thermal terms of a rigid rotor and harmonic oscillator, with Grimme's free-rotor entropy for soft modes, at 1 mol/L. Each state is the lowest arrangement that was found for it, with no symmetry number or entropy of conformers, so values are for one bond. Changes of conformer and of hydrogen bonds, the moves of protons away from an intermediate's centre or within the reactants' and products' complexes, and a metal's uptake of water are all taken to be fast.", "barriers_and_rates": "The barrier is the largest rise in free energy along the path, from the separate reactants, their complex, or any intermediate that is reached before that rise's top. B3LYP-D4, with estimated thermal terms, judges which minima off the path are so reached. But where such a minimum seemed deep enough to raise the barrier, and its way in lay within about 30 kJ/mol of that top, ωB97M-V at 25 °C settles it for all methods. Every method's barrier is along the path that is lowest by ωB97M-V, which needn't be its own lowest. Rates are Eyring's, with no tunnelling or recrossing. The continuum is that of pure water at 25 °C at every temperature, which is a rough stand-in for a hot or concentrated bath, and its own entropy is counted in the energy. Bringing molecules together costs a gas's entropy here, so a barrier from the separate reactants probably grows too fast with temperature, by roughly 15 kJ/mol in 100 K, and these rates give no reliable activation energy."}, "known_errors": "These calculations missed their check against measurements, in every method. On 31 measured rates of molecules in water, ωB97M-V's barriers are 13 kJ/mol (17%) off on average, which is over a hundredfold in rate. It orders 49 of 53 clearly different pairs of molecules' rates rightly, but its differences are about as far off as the measured ones are large. Against 19 etch rates of Si, Ge and their compounds, each taken as one site's barrier, it's 27 kJ/mol (30%) off, and orders only 16 of 21 clear pairs rightly, so it doesn't predict selectivities. Its 22 activation energies are 30 kJ/mol (51%) too low on average. No molecule tested an oxidation, fluoride's attack on Si, or any bond of Si or Ge but Si–O, and nothing tested HfO₂, ZrO₂, a low-k film or any III–V compound but AlN. For metals, ωB97M-V's barriers are 15 kJ/mol (29%) too low on average for eight exchanges on dissolved Al and Ga. Against nine etch rates of metals' oxides they are 44 (54%) too low, and order only 8 of 14 clear pairs rightly. Water's own path also runs in such a bath, so a barrier above water's doesn't mean that this etchant slows the step. In our own tests, three new searches in place of the one, with an earlier and less thorough way of following them up, moved 102 barriers by 4 kJ/mol (6%) on average, 13 of them by over 10, and by at most 26. Converging and vibrating the structures again in a triple-zeta basis on every atom moved 21 smaller cases' barriers by 1.2 kJ/mol (1.4%) on average, and by at most 4. The forces leave out the grid's response. Adding it, on a finer grid, moved 34 structures' free energies by 0.3 kJ/mol on average (0.4% of a typical barrier), and by at most 3.", "separate_reactants": {"about": "The zero of every level is the cluster alone at 1 mol/L, and the etchant together with its waters at 1 mol/L, each in the continuum. Its metal has taken up no more water there, so the other levels include any that it then binds.", "cluster": {"centre": "Zn2", "centre's_charge": 1.45, "centre's_neighbours": [{"atoms": "Zn2–Se5", "group": "SeH, which leaves", "length_ang": 2.398, "bond_order": 0.39, "charge": -0.79}, {"atoms": "Zn2–O1", "group": "OH", "length_ang": 1.905, "bond_order": 0.23, "charge": -1.22, "hydrogen_bonds_accepted": 0, "angle_from_the_leaving_atom": 133}, {"atoms": "Zn2–O3", "group": "OH₂", "length_ang": 2.131, "bond_order": 0.09, "charge": -0.81, "hydrogen_bonds_accepted": 0, "angle_from_the_leaving_atom": 108}, {"atoms": "Zn2–O4", "group": "OH₂", "length_ang": 2.133, "bond_order": 0.09, "charge": -0.81, "hydrogen_bonds_accepted": 0, "angle_from_the_leaving_atom": 113}], "highest_filled_eV": -8.636, "lowest_empty_eV": 0.662, "imaginary_modes_counted_as_real_per_cm": ["38i"]}, "etchant_with_its_waters": {"molecules": "H₃O⁺ + 3 H₂O", "highest_filled_eV": -12.24, "imaginary_modes_counted_as_real_per_cm": ["30i"]}}, "mechanism": "hydrolysis, in which the metal's uptake of water isn't counted as a step of its own", "lowest_path_found": [{"point": "the reactants' complex", "molecules": "SeZnH₇O₃⁺ + 4 H₂O", "free_energy_at_25_C_kJ_per_mol": {"ωB97M-V": -44.5, "PBE0-D3(BJ)": -46.8, "r²SCAN-D4": -45.3, "LC-ωPBE-D3(BJ)": -37.7, "ωB97M-V in C-PCM": -55.2}, "energy_without_thermal_terms_by_ωB97M-V_kJ_per_mol": -125.8, "centre": "Zn2", "centre's_charge": 1.45, "centre's_neighbours": [{"atoms": "Zn2–Se5", "group": "SeH, which leaves", "length_ang": 2.376, "bond_order": 0.43, "charge": -0.77}, {"atoms": "Zn2–O1", "group": "OH₂", "length_ang": 2.062, "bond_order": 0.12, "charge": -0.83, "hydrogen_bonds_accepted": 0, "angle_from_the_leaving_atom": 123}, {"atoms": "Zn2–O3", "group": "OH₂", "length_ang": 2.065, "bond_order": 0.12, "charge": -0.85, "hydrogen_bonds_accepted": 0, "angle_from_the_leaving_atom": 117}, {"atoms": "Zn2–O4", "group": "OH₂", "length_ang": 2.043, "bond_order": 0.13, "charge": -0.85, "hydrogen_bonds_accepted": 0, "angle_from_the_leaving_atom": 119}], "imaginary_modes_counted_as_real_per_cm": ["7i"]}, {"point": "saddle 1", "what": "Between the two ends of its descents, Zn2–Se5 breaks.", "unstable_mode_per_cm": "55i", "that_mode_mostly_changes": ["Zn2–Se5"], "free_energy_at_25_C_kJ_per_mol": {"ωB97M-V": 1.8, "PBE0-D3(BJ)": 8.0, "r²SCAN-D4": 2.4, "LC-ωPBE-D3(BJ)": 13.6, "ωB97M-V in C-PCM": -4.4}, "energy_without_thermal_terms_by_ωB97M-V_kJ_per_mol": -78.7, "centre": "Zn2", "centre's_charge": 1.56, "centre's_neighbours": [{"atoms": "Zn2–Se5", "group": "SeH, which leaves", "length_ang": 3.48, "bond_order": 0.04, "charge": -0.83}, {"atoms": "Zn2–O1", "group": "OH₂", "length_ang": 2.111, "bond_order": 0.12, "charge": -0.82, "hydrogen_bonds_accepted": 0, "angle_from_the_leaving_atom": 87}, {"atoms": "Zn2–O3", "group": "OH₂", "length_ang": 2.068, "bond_order": 0.14, "charge": -0.83, "hydrogen_bonds_accepted": 0, "angle_from_the_leaving_atom": 86}, {"atoms": "Zn2–O4", "group": "OH₂", "length_ang": 2.072, "bond_order": 0.12, "charge": -0.81, "hydrogen_bonds_accepted": 0, "angle_from_the_leaving_atom": 170}, {"atoms": "Zn2–O8", "group": "OH₂", "length_ang": 2.091, "bond_order": 0.13, "charge": -0.81, "hydrogen_bonds_accepted": 0, "angle_from_the_leaving_atom": 66}, {"atoms": "Zn2–O9", "group": "OH₂", "length_ang": 2.098, "bond_order": 0.12, "charge": -0.82, "hydrogen_bonds_accepted": 0, "angle_from_the_leaving_atom": 87}]}, {"point": "the products' complex", "molecules": "ZnH₁₂O₆²⁺ + SeH⁻ + H₂O", "free_energy_at_25_C_kJ_per_mol": {"ωB97M-V": -18.9, "PBE0-D3(BJ)": -8.8, "r²SCAN-D4": -17.6, "LC-ωPBE-D3(BJ)": -5.5, "ωB97M-V in C-PCM": -24.7}, "energy_without_thermal_terms_by_ωB97M-V_kJ_per_mol": -91.3, "centre": "Zn2", "centre's_charge": 1.57, "centre's_neighbours": [{"atoms": "Zn2–Se5", "group": "SeH, which leaves", "length_ang": 4.245, "bond_order": 0, "charge": -0.83}, {"atoms": "Zn2–O1", "group": "OH₂", "length_ang": 2.135, "bond_order": 0.12, "charge": -0.81, "hydrogen_bonds_accepted": 0}, {"atoms": "Zn2–O3", "group": "OH₂", "length_ang": 2.118, "bond_order": 0.12, "charge": -0.82, "hydrogen_bonds_accepted": 0}, {"atoms": "Zn2–O4", "group": "OH₂", "length_ang": 2.134, "bond_order": 0.11, "charge": -0.82, "hydrogen_bonds_accepted": 0}, {"atoms": "Zn2–O7", "group": "OH₂", "length_ang": 2.141, "bond_order": 0.11, "charge": -0.8, "hydrogen_bonds_accepted": 0}, {"atoms": "Zn2–O8", "group": "OH₂", "length_ang": 2.122, "bond_order": 0.12, "charge": -0.82, "hydrogen_bonds_accepted": 0}, {"atoms": "Zn2–O9", "group": "OH₂", "length_ang": 2.136, "bond_order": 0.11, "charge": -0.8, "hydrogen_bonds_accepted": 0}]}], "barrier": {"at_25_C_kJ_per_mol": {"ωB97M-V": 46.3, "PBE0-D3(BJ)": 54.8, "r²SCAN-D4": 47.7, "LC-ωPBE-D3(BJ)": 51.3, "ωB97M-V in C-PCM": 50.8}, "range_over_the_methods_kJ_per_mol": 8.5, "that_range_as_percent_of_ωB97M-V's_barrier": 18, "by_ωB97M-V_it_runs": "from the reactants' complex to saddle 1", "its_parts_by_ωB97M-V_kJ_per_mol": {"energy_in_a_vacuum": 83.7, "the_continuum": -36.5, "zero_point_energy": -2.9, "thermal_enthalpy": -0.4, "minus_T_times_entropy": 2.4}, "the_same_rise_by_the_structures'_B3LYP-D4_kJ_per_mol": 62.2}, "rates": [{"celsius": 25, "barrier_by_ωB97M-V_kJ_per_mol": 46.3, "log10_of_the_rate_per_second_with_1_mol_per_L_of_etchant": {"ωB97M-V": 4.7, "PBE0-D3(BJ)": 3.2, "r²SCAN-D4": 4.4, "LC-ωPBE-D3(BJ)": 3.8, "ωB97M-V in C-PCM": 3.9}}, {"celsius": 80, "barrier_by_ωB97M-V_kJ_per_mol": 46.4, "log10_of_the_rate_per_second_with_1_mol_per_L_of_etchant": {"ωB97M-V": 6.0, "PBE0-D3(BJ)": 4.7, "r²SCAN-D4": 5.8, "LC-ωPBE-D3(BJ)": 5.3, "ωB97M-V in C-PCM": 5.3}}, {"celsius": 160, "barrier_by_ωB97M-V_kJ_per_mol": 46.5, "log10_of_the_rate_per_second_with_1_mol_per_L_of_etchant": {"ωB97M-V": 7.4, "PBE0-D3(BJ)": 6.3, "r²SCAN-D4": 7.2, "LC-ωPBE-D3(BJ)": 6.7, "ωB97M-V in C-PCM": 6.8}}], "net_reaction": {"about": "That bond's reaction with the neutral reagent, between separate molecules in the continuum with no explicit water, each at 1 mol/L but for water, which is pure. Against eight measured equilibria, ωB97M-V's net reactions are 28 kJ/mol (109%) too favourable for the four in which HF replaces a borate's OH, and 6 (47%) off on average for the rest.", "smiles": "O + [OH][Zn](<-[OH2])(<-[OH2])[SeH] >> [OH][Zn]([OH])(<-[OH2])<-[OH2] + [SeH2]", "free_energy_at_25_C_kJ_per_mol": {"ωB97M-V": 62.9, "PBE0-D3(BJ)": 70.3, "r²SCAN-D4": 62.8, "LC-ωPBE-D3(BJ)": 65.1, "CCSD(T)": 62.0, "ωB97M-V in C-PCM": 69.5}, "energy_without_thermal_terms_by_ωB97M-V_kJ_per_mol": 84.9}, "starts_in_the_search": 11441, "series": ["Zn(OH)(H₂O)₂ bound to a chalcogen, in which what changes is the group that leaves", "Zn(OH)(H₂O)₂–SeH with each etchant"], "structures_ang": {"the separate cluster": ["O 2.259 0.227 -0.481", "Zn 0.354 0.201 -0.507", "O -0.163 -1.803 -0.001", "O -0.027 0.871 1.482", "Se -1.268 1.005 -2.080", "H 2.617 0.346 -1.372", "H 0.224 -2.115 0.835", "H -1.119 -1.958 0.085", "H 0.487 1.660 1.720", "H -0.955 1.113 1.643", "H -2.409 0.454 -1.324"], "the reactants' complex": ["O -1.393 -0.407 2.443", "Zn -0.866 1.053 1.085", "O 1.163 0.668 1.122", "O -1.432 0.007 -0.576", "Se -1.532 3.325 1.281", "O 0.349 -2.053 -0.732", "O -0.357 1.511 -2.582", "O 1.795 0.179 -1.457", "O 0.738 -1.962 1.967", "H -1.476 -0.099 3.360", "H 1.296 -0.207 1.547", "H 1.499 0.552 0.193", "H -1.170 0.532 -1.373", "H -0.911 -0.834 -0.647", "H -2.860 3.078 0.691", "H 1.013 -1.432 -1.111", "H 0.279 -2.794 -1.352", "H 0.637 -2.219 1.019", "H -0.598 1.415 -3.517", "H -0.423 2.462 -2.395", "H 2.662 0.341 -1.859", "H 1.142 0.704 -1.977", "H 1.130 -2.719 2.428", "H -0.682 -1.102 2.440"], "saddle 1": ["O 0.541 -0.649 2.212", "Zn 0.899 0.175 0.301", "O -0.868 1.229 0.519", "O 2.343 1.468 1.033", "Se -1.075 -2.382 -0.991", "O -2.131 -0.851 1.768", "O -1.488 1.708 -2.111", "O 1.981 -1.504 -0.318", "O 1.073 0.904 -1.659", "H -0.422 -0.855 2.295", "H -1.260 1.466 -0.354", "H -1.534 0.671 0.982", "H 2.781 1.184 1.853", "H 3.059 1.691 0.415", "H -1.317 -1.277 -1.937", "H -2.958 -1.105 2.204", "H 1.007 -1.486 2.369", "H -2.040 -1.423 0.965", "H -2.084 1.072 -2.539", "H -1.726 2.576 -2.475", "H 1.219 -2.060 -0.636", "H 2.386 -2.006 0.410", "H 1.413 0.249 -2.288", "H 0.202 1.206 -2.016"], "the products' complex": ["O -1.449 0.652 0.968", "Zn 0.521 -0.026 0.499", "O -0.113 -2.036 0.288", "O 0.204 0.320 -1.582", "Se -1.453 3.560 -0.626", "O -1.279 -1.918 -2.184", "O 0.866 -0.282 2.596", "O 1.211 1.979 0.573", "O 2.521 -0.675 0.123", "H -1.602 1.507 0.482", "H -0.618 -2.155 -0.553", "H -0.699 -2.339 1.000", "H -0.288 1.154 -1.688", "H -0.372 -0.384 -1.963", "H -1.374 3.076 -2.018", "H -1.008 -2.529 -2.887", "H -2.142 0.049 0.654", "H -2.244 -1.847 -2.262", "H 1.430 -1.038 2.830", "H 0.056 -0.392 3.122", "H 1.368 2.301 1.475", "H 0.499 2.568 0.204", "H 3.200 -0.034 0.392", "H 2.768 -1.508 0.557"]}, "run_times": ["search by a learned potential (OrbMol-v2) plus a model of solvation (24 atoms): 563 s on 32 vCPUs (AMD EPYC).", "convergence of saddles, with the descents to their ends, by B3LYP-D4 in C-PCM water, in PySCF, 2 runs (24 atoms): 511 to 587 s each on 8 vCPUs (AMD EPYC).", "relaxation of the lowest candidates by B3LYP-D4 in C-PCM water, in PySCF, 3 runs (24 atoms): 292 to 523 s each on 8 vCPUs (AMD EPYC).", "search by a learned potential (OrbMol-v2) plus a model of solvation, 6 runs (11 to 24 atoms): 84 to 848 s each on 16 vCPUs (AMD EPYC, Intel Xeon).", "vibrations by B3LYP-D4 in C-PCM water, in PySCF, 3 runs (24 atoms): 710 to 778 s each on 16 vCPUs (AMD EPYC, Intel Xeon).", "def2-TZVPD single points in PySCF, in four functionals in SMD water, and in ωB97M-V also in C-PCM and a vacuum, 10 runs (3 to 24 atoms): 17 to 803 s each on 4 vCPUs (AMD EPYC, Intel Xeon).", "relaxation of the lowest candidates by B3LYP-D4 in C-PCM water, in PySCF, 5 runs (3 to 13 atoms): 12 to 191 s each on 4 vCPUs (AMD EPYC).", "vibrations by B3LYP-D4 in C-PCM water, in PySCF, 5 runs (3 to 13 atoms): 7 to 327 s each on 4 vCPUs (AMD EPYC, Intel Xeon).", "search by a learned potential (OrbMol-v2) plus a model of solvation, 2 runs (3 atoms): 10 to 13 s each on 4 vCPUs (AMD EPYC)."]}